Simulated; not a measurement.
{"formula": "Ni4CuIn", "space_group": "F-43m", "property": "magnetic moments under pressure", "method": {"name": "r²SCAN, from cells of slightly less and more volume with the shape and atoms relaxed, at 0 K", "program": "dft", "known_error": "In our tests of r²SCAN on three strongly magnetic metals, the net moment's fall with pressure was within 12% of the measured one in two of them, but three times too small in YFe₂, and in 29 crystals whose d ln m/d ln V was 1 or more, another meta-GGA found no magnetic order in half, and typically differed by a factor of two in the rest."}, "caution": "The crystal's structure or ground state is in some doubt; see the notes after the results.", "structure": {"cell": {"a": 6.679}, "sites": [["Ni", "16e", 0.6255, 0.6255, 0.6255], ["Cu", "4a", 0, 0, 0], ["In", "4c", 0.25, 0.25, 0.25]], "relaxed_in": "r²SCAN", "starting_structure": "a calculated one from the Alexandria database"}, "values": {"log_moment_slope_with_log_volume": 3.03, "hydrostatic_bulk_modulus_GPa": 167}, "ground_state": {"method": "r²SCAN", "program": "dft", "energy_above_hull_meV_per_atom": 124, "magnetic_order": "ferromagnetic"}, "notes_on_the_results": {"notes": ["With 2% less and more volume (steps of 0.02 in ln V), and the shape and atoms relaxed, in the same magnetic order, the pressure changes by +3.51 and −3.18 GPa, which is a bulk modulus of 167 GPa.", "The integral of the spin density's size, which is 0.25 μB per atom, changes by −5.88% when squeezed and by +6.25% when stretched, so d ln m/d ln V is 3.03. The net moment changes by −0.065 and +0.072 μB per formula unit.", "The remaining notes are on the crystal's structure and ground state.", "DFT often gives a metal weak moments that the real one lacks, so this one's may not be real."]}, "run_times": {"this_property": ["r²SCAN relaxation in a fixed cell, 3 runs (6 atoms, 11×11×11 k-mesh, spin-polarised): from 13 s (1 step) to 20 s (2 steps) on 16 vCPUs (Intel Xeon), summing to 48 s."]}}